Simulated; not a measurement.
{"formula": "ZrRh2Zn", "space_group": "P4/mmm", "property": "Bader charges", "method": {"name": "r²SCAN, with Bader's analysis of the density", "program": "our DFT code", "known_error": "In our tests on over 100 crystals, our DFT code's and VASP's mean charges of an element differed by 0.01 e in the median, and by about 0.3 e at most, in perchlorates, where our DFT code's match a calculation with all the electrons."}, "notes": ["A Bader charge is not an oxidation state: in a salt it's usually smaller, and in an alloy it also counts how the atoms share the space.", "Our own script averages the atoms' charges, and gives any maximum of the density on a bond between two like atoms of a non-metal or metalloid to those atoms.", "Electrons between the atoms, as in an electride, count as an atom's unless the density has a maximum there."], "values": {"mean_charges_e": {"Zr": 1.67, "Rh": -0.99, "Zn": 0.31}, "mean_basin_volumes_Å3": {"Zr": 12.4, "Rh": 18.8, "Zn": 12.0}}, "structure": {"cell": {"a": 3.223, "c": 5.957}, "sites": [["Zr", "1a", 0, 0, 0], ["Rh", "2h", 0.5, 0.5, 0.2622], ["Zn", "1b", 0, 0, 0.5]], "relaxed_in": "r²SCAN", "starting_structure": "a calculated one from the Open Quantum Materials Database"}, "ground_state": {"method": "r²SCAN", "program": "our DFT code", "energy_above_hull_meV_per_atom": 70, "magnetic_order": "none"}, "notes_on_the_results": {"notes": ["The remaining notes are on the crystal's structure and ground state.", "The crystal lies 70 meV per atom above another structure of this formula, one from the Materials Project in space group Fm-3m."]}, "run_times": {"this_property": ["Our DFT code, r²SCAN single point with Bader charges (4 atoms, 3,388 k-points): 30 s on 4 vCPUs (Intel Xeon)."]}}